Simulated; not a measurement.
{"formula": "Co3Rh", "space_group": "P6_3/mmc", "property": "electric field gradients and quadrupole couplings", "method": {"name": "r²SCAN", "program": "dft", "known_error": "In our tests on 74 crystals, none a known magnet or with a U, 83 quadrupole couplings lay typically 10% from the measured ones, but small ones can be far off, and in four salts with nearly degenerate d orbitals Fe's Mössbauer splittings were mostly 1.6 to 3 times too large."}, "notes": ["The gradients are for atoms at rest. Vzz is the tensor's principal value of largest size. A coupling is the size of eQVzz/h, for the isotope's tabulated quadrupole moment Q (Stone, IAEA, INDC(NDS)-0833, 2021).", "The gradients are those of the magnetic state, whose order, uneven filling of the orbitals or slight distortion can give a site a gradient or an asymmetry that the structure's symmetry forbids. Where it makes a site's atoms differ, the largest is given. An NQR line leaves out the hyperfine field of that order, which would split it.", "The remaining notes are on the crystal's structure and ground state.", "r²SCAN puts the magnetic metals Cr, Fe and Co too low in energy beside many of their compounds, so one that has been made can seem unstable, most of all where that element is among its competing phases.", "r²SCAN can give a metal moments that are too large, or that the real one lacks, and can choose the wrong order."], "caution": "Some of these results are doubtful; see the notes after them.", "values": {"sites": {"Co": {"Vzz_1e21_V_per_m2": -0.72, "asymmetry": 0.68, "Vzz_axis": "along c", "isotope": "59Co", "quadrupole_coupling_size_MHz": 7.36, "highest_NQR_line_MHz": 1.5}, "Rh": {"Vzz_1e21_V_per_m2": null}}}, "structure": {"cell": {"a": 5.128, "c": 4.087}, "sites": [["Co", "6h", 0.8391, 0.6782, 0.25], ["Rh", "2c", "1/3", "2/3", 0.25]], "relaxed_in": "r²SCAN", "starting_structure": "a calculated one from the Open Quantum Materials Database"}, "ground_state": {"method": "r²SCAN", "program": "dft", "energy_above_hull_meV_per_atom": 19, "magnetic_order": "ferromagnetic"}, "notes_on_the_results": {"notes": ["In 10²¹ V/m², Vzz comes out as +0.16 (asymmetry 0.00) at Rh. That isn't given as a value, since it changes much with the k-points.", "By Löwdin's projections, Co's d orbitals hold 7.71 electrons, and dxy + dx²−y² − (dxz + dyz)/2 − dz² is −0.01, with z along the axis of Vzz. These counts move charge from anions to cations, so they compare only between sites with like neighbours, and to about 0.03 electron. A positive imbalance makes Vzz more positive, but uneven p orbitals, which aren't counted, often outweigh it.", "The remaining notes are on the crystal's structure and ground state.", "The ground state leaves out spin–orbit coupling, which is strong on Rh, and can change or remove the moments, and with them the order and any gap."]}, "run_times": {"this_property": ["r²SCAN single point with electric field gradients, 2 runs (8 atoms, spin-polarised): 36 s (2,352 k-points) and 60 s (5,120 k-points) on 16 vCPUs (AMD EPYC).", "r²SCAN single point (8 atoms, 1,200 k-points, spin-polarised): 2.1 min on 4 vCPUs (Intel Xeon).", "Together these used 34 vCPU-minutes."]}}